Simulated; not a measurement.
{"formula": "C4H6N2O", "space_group": "C2/c", "property": "refractive index and optical absorption", "method": {"name": "r²SCAN+rVV10 by independent particles, moved to HSE06's gap, without excitons, local fields, phonons or spin–orbit coupling", "program": "dft", "known_error": "In our tests on three crystals of molecules or rare-gas atoms the refractive index was 6 to 9% too high, partly because their relaxed cells are denser than the measured ones."}, "notes": ["Local fields, which are strong in a molecule or a molecular ion, would lower the index most along its bonds, and can halve the birefringence, though they hardly changed a carbonate's.", "The onsets rest on HSE06's gap, which is too narrow in such crystals, and leave out excitons, which lower a real edge and so take back much of that error, or reverse it. In our two tests, that gap lay 0.3 and 0.4 eV above the measured edge of absorption.", "The remaining notes are on the crystal's structure and ground state.", "In a crystal of molecules, the gap in r²SCAN+rVV10 was typically 35 to 45% narrower than by G₀W₀ in our tests."], "structure": {"cell": {"a": 13.871, "b": 6.988, "c": 11.411, "beta": 125.31}, "sites": [["C", "8f", 0.059, 0.2276, 0.4283], ["C", "8f", 0.1094, 0.2962, 0.5763], ["C", "8f", 0.1349, 0.3145, 0.781], ["C", "8f", 0.2092, 0.4039, 0.6642], ["H", "8f", 0.0377, 0.2294, 0.1365], ["H", "8f", 0.035, 0.0576, 0.8968], ["H", "8f", 0.0875, 0.3222, 0.3774], ["H", "8f", 0.1247, 0.3006, 0.8674], ["H", "8f", 0.2086, 0.0237, 0.1122], ["H", "8f", 0.2292, 0.0327, 0.3533], ["O", "8f", 0.1, 0.0381, 0.4309], ["N", "8f", 0.0641, 0.2397, 0.6512], ["N", "8f", 0.2234, 0.4143, 0.7933]], "relaxed_in": "r²SCAN+rVV10", "starting_structure": "a measured one from the Crystallography Open Database"}, "values": {"refractive_index_at_long_wavelengths": 1.67, "electronic_permittivity": 2.8, "refractive_index_at_589_nm": 1.7, "refractive_index_at_589_nm_by_polarisation": {"along b": 1.63, "at 25° from a": 1.69, "at 10° from c": 1.76}, "birefringence_at_long_wavelengths": 0.119, "birefringence_at_589_nm": 0.129, "abbe_number": 39, "onset_of_direct_absorption_at_1_per_μm_eV": 5.87, "onset_above_band_gap_eV": 0.11, "onset_of_direct_absorption_at_10_per_μm_eV": 5.95, "direct_absorption_at_589_nm_per_μm": 0, "efficiency_of_an_ideal_solar_cell_0.5_μm_thick_by_direct_absorption_percent": 0.0}, "ground_state": {"method": "r²SCAN+rVV10", "program": "dft", "energy_above_hull_meV_per_atom": 193, "magnetic_order": "none"}, "notes_on_the_results": {"notes": ["Every transition is moved up by 0.93 eV, which makes the least direct gap 5.76 eV, as in HSE06. That is also its band gap.", "The transition across r²SCAN+rVV10's least direct gap, at Γ, is forbidden or nearly so: its Kane energy 2|p|²/m is under 0.01 eV. The first transition at that point whose mean Kane energy is 1 eV or more lies 0.14 eV higher.", "Some polarisation reaches 1 per μm at 5.84 eV, and at 5.98 eV all of them do, a spread of 0.14 eV. The first polarisation lies at 9° from c and the last at 48° from a, 68° apart.", "Up to 13 eV, the mean ε₂, smoothed by 0.1 eV, has peaks of 4.2 at 6.5 eV and 2.9 at 7.9 eV.", "The remaining notes are on the crystal's structure and ground state.", "Its volume ends 5% smaller than in the measured structure from which it began. The calculation leaves out thermal and zero-point expansion."]}, "run_times": {"this_property": ["HSE06 single point with band energies (52 atoms, 12 k-points, bands at 4 k-points): 40 s on 16 vCPUs (Intel Xeon).", "r²SCAN+rVV10 single point with independent-particle optics (52 atoms, 45 k-points, 193 bands, k·p interpolation between the k-points): 51 s on 16 vCPUs (Intel Xeon).", "r²SCAN+rVV10 single point with independent-particle optics (52 atoms, 45 k-points, 1 k-point for the optics, 81 empty bands): 28 s on 16 vCPUs (Intel Xeon).", "Together these used 32 vCPU-minutes."]}}